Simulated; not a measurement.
{"formula": "ZnCO3", "space_group": "R-3c", "property": "Bader charges", "method": {"name": "r²SCAN, with Bader's analysis of the density", "program": "our DFT code", "known_error": "In our tests on over 100 crystals, our DFT code's and VASP's mean charges of an element differed by 0.01 e in the median, and by about 0.3 e at most, in perchlorates, where our DFT code's match a calculation with all the electrons."}, "notes": ["A Bader charge is not an oxidation state: in a salt it's usually smaller, and in an alloy it also counts how the atoms share the space.", "Our own script averages the atoms' charges, and gives any maximum of the density on a bond between two like atoms of a non-metal or metalloid to those atoms.", "The remaining notes are on the crystal's structure and ground state.", "The gap in r²SCAN is typically 20 to 30% too narrow, by our tests."], "structure": {"cell": {"a": 4.651, "c": 14.962}, "sites": [["Zn", "6b", 0, 0, 0], ["C", "6a", 0, 0, 0.25], ["O", "18e", 0.2763, 0, 0.25]], "relaxed_in": "r²SCAN", "starting_structure": "a measured one from the Crystallography Open Database"}, "values": {"mean_charges_e": {"Zn": 1.46, "C": 2.38, "O": -1.28}, "mean_basin_volumes_Å3": {"Zn": 8.7, "C": 2.8, "O": 11.7}}, "ground_state": {"method": "r²SCAN", "program": "our DFT code", "energy_above_hull_meV_per_atom": 0, "magnetic_order": "none"}, "run_times": {"this_property": ["Our DFT code, r²SCAN single point with Bader charges (10 atoms, 448 k-points): 5 s on 4 vCPUs (AMD EPYC)."]}}